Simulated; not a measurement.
{"formula": "Zr4GaC2P", "space_group": "P-6m2", "property": "Bader charges", "method": {"name": "r²SCAN, with Bader's analysis of the density", "program": "our DFT code", "known_error": "In our tests on over 100 crystals, our DFT code's and VASP's mean charges of an element differed by 0.01 e in the median, and by about 0.3 e at most, in perchlorates, where our DFT code's match a calculation with all the electrons."}, "notes": ["Sites are numbered by element in the order of the structure's list, and are given only where an element's atoms differ by 0.05 e or more.", "A Bader charge is not an oxidation state: in a salt it's usually smaller, and in an alloy it also counts how the atoms share the space.", "Our own script averages the atoms' charges, and gives any maximum of the density on a bond between two like atoms of a non-metal or metalloid to those atoms.", "Electrons between the atoms, as in an electride, count as an atom's unless the density has a maximum there."], "values": {"mean_charges_e": {"Zr": 1.76, "Ga": -1.14, "C": -2.16, "P": -1.57}, "charges_of_unlike_sites_e": {"Zr1": 1.84, "Zr2": 1.68}, "mean_basin_volumes_Å3": {"Zr": 13.3, "Ga": 25.7, "C": 15.3, "P": 21.8}}, "structure": {"cell": {"a": 3.408, "c": 13.061}, "sites": [["Zr", "2g", 0, 0, 0.3634], ["Zr", "2h", "1/3", "2/3", 0.1684], ["Ga", "1a", 0, 0, 0], ["C", "2i", "2/3", "1/3", 0.2633], ["P", "1d", "1/3", "2/3", 0.5]], "relaxed_in": "r²SCAN", "starting_structure": "a calculated one from the Open Quantum Materials Database"}, "ground_state": {"method": "r²SCAN", "program": "our DFT code", "energy_above_hull_meV_per_atom": 51, "magnetic_order": "none"}, "run_times": {"this_property": ["Our DFT code, r²SCAN single point with Bader charges (8 atoms, 900 k-points): 25 s on 4 vCPUs (AMD EPYC)."]}}